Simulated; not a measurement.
{"formula": "C22H12S4", "space_group": "P-1", "property": "electric field gradients and quadrupole couplings", "method": {"name": "r²SCAN+rVV10", "program": "dft", "known_error": "In our tests on 74 crystals, 83 quadrupole couplings of various elements lay typically 10% from the measured ones, and within 25% four times in five, though small ones can be far off."}, "notes": ["The gradients are for atoms at rest. Vzz is the tensor's principal value of largest size. A coupling is the size of eQVzz/h, for the isotope's tabulated quadrupole moment Q (Stone, IAEA, INDC(NDS)-0833, 2021). A site's number counts its element's sites in the structure's order.", "Our tests had no ²H. Where water or a CH₃, NH₃ or NH₄ group turns, a measured coupling is an average, and can be far smaller."], "caution": "Some of these results are doubtful; see the notes after them.", "structure": {"cell": {"a": 5.899, "b": 7.749, "c": 18.018, "alpha": 86.44, "beta": 82.53, "gamma": 85.46}, "sites": [["C", "2i", 0.0387, 0.0269, 0.4645], ["C", "2i", 0.0385, 0.2672, 0.2652], ["C", "2i", 0.0472, 0.2559, 0.6983], ["C", "2i", 0.0641, 0.2357, 0.776], ["C", "2i", 0.0762, 0.1746, 0.3305], ["C", "2i", 0.0879, 0.8606, 0.0981], ["C", "2i", 0.1062, 0.8427, 0.1735], ["C", "2i", 0.1029, 0.1981, 0.9299], ["C", "2i", 0.1823, 0.3668, 0.1362], ["C", "2i", 0.216, 0.2747, 0.2045], ["C", "2i", 0.2151, 0.3332, 0.6505], ["C", "2i", 0.2578, 0.2957, 0.8043], ["C", "2i", 0.2726, 0.2738, 0.8821], ["C", "2i", 0.2936, 0.0868, 0.3381], ["C", "2i", 0.3567, 0.371, 0.0778], ["C", "2i", 0.3901, 0.8077, 0.8492], ["C", "2i", 0.4054, 0.3963, 0.6788], ["C", "2i", 0.4267, 0.3773, 0.7541], ["C", "2i", 0.4281, 0.7168, 0.915], ["C", "2i", 0.4346, 0.186, 0.212], ["C", "2i", 0.4606, 0.4701, 0.535], ["C", "2i", 0.4691, 0.0923, 0.28], ["H", "2i", 0.0166, 0.4343, 0.1307], ["H", "2i", 0.0996, 0.7898, 0.3231], ["H", "2i", 0.1167, 0.1832, 0.9895], ["H", "2i", 0.1269, 0.6652, 0.7406], ["H", "2i", 0.2209, 0.9208, 0.0603], ["H", "2i", 0.2522, 0.8883, 0.1954], ["H", "2i", 0.2251, 0.8763, 0.8436], ["H", "2i", 0.2917, 0.7127, 0.9615], ["H", "2i", 0.3274, 0.4418, 0.0257], ["H", "2i", 0.3656, 0.9758, 0.7144], ["H", "2i", 0.4206, 0.3187, 0.9032], ["H", "2i", 0.429, 0.5738, 0.2242], ["S", "2i", 0.133, 0.8429, 0.5921], ["S", "2i", 0.2094, 0.3611, 0.5542], ["S", "2i", 0.321, 0.9778, 0.4243], ["S", "2i", 0.4001, 0.4998, 0.3871]], "relaxed_in": "r²SCAN+rVV10", "starting_structure": "a measured one from the Crystallography Open Database"}, "values": {"sites": {"C1": {"Vzz_1e21_V_per_m2": 2.52, "asymmetry": 0.22}, "C2": {"Vzz_1e21_V_per_m2": 2.08, "asymmetry": 0.1}, "C3": {"Vzz_1e21_V_per_m2": 2.05, "asymmetry": 0.11}, "C4": {"Vzz_1e21_V_per_m2": 2.72, "asymmetry": 0.14}, "C5": {"Vzz_1e21_V_per_m2": -2.33, "asymmetry": 0.08}, "C6": {"Vzz_1e21_V_per_m2": 2.83, "asymmetry": 0.21}, "C7": {"Vzz_1e21_V_per_m2": 2.85, "asymmetry": 0.26}, "C8": {"Vzz_1e21_V_per_m2": 2.87, "asymmetry": 0.15}, "C9": {"Vzz_1e21_V_per_m2": 2.81, "asymmetry": 0.26}, "C10": {"Vzz_1e21_V_per_m2": 2.69, "asymmetry": 0.14}, "C11": {"Vzz_1e21_V_per_m2": -2.32, "asymmetry": 0.01}, "C12": {"Vzz_1e21_V_per_m2": 2.66, "asymmetry": 0.13}, "C13": {"Vzz_1e21_V_per_m2": 2.71, "asymmetry": 0.29}, "C14": {"Vzz_1e21_V_per_m2": -2.3, "asymmetry": 0.09}, "C15": {"Vzz_1e21_V_per_m2": 2.81, "asymmetry": 0.22}, "C16": {"Vzz_1e21_V_per_m2": 2.85, "asymmetry": 0.25}, "C17": {"Vzz_1e21_V_per_m2": -2.31, "asymmetry": 0.06}, "C18": {"Vzz_1e21_V_per_m2": 2.02, "asymmetry": 0.15}, "C19": {"Vzz_1e21_V_per_m2": 2.8, "asymmetry": 0.21}, "C20": {"Vzz_1e21_V_per_m2": 2.68, "asymmetry": 0.14}, "C21": {"Vzz_1e21_V_per_m2": 2.5, "asymmetry": 0.21}, "C22": {"Vzz_1e21_V_per_m2": 2.05, "asymmetry": 0.12}, "H1": {"Vzz_1e21_V_per_m2": 2.84, "asymmetry": 0.07, "isotope": "2H", "quadrupole_coupling_size_MHz": 0.196, "highest_NQR_line_MHz": 0.151}, "H2": {"Vzz_1e21_V_per_m2": 2.84, "asymmetry": 0.08, "isotope": "2H", "quadrupole_coupling_size_MHz": 0.196, "highest_NQR_line_MHz": 0.151}, "H3": {"Vzz_1e21_V_per_m2": 2.86, "asymmetry": 0.06, "isotope": "2H", "quadrupole_coupling_size_MHz": 0.198, "highest_NQR_line_MHz": 0.151}, "H4": {"Vzz_1e21_V_per_m2": 2.82, "asymmetry": 0.08, "isotope": "2H", "quadrupole_coupling_size_MHz": 0.195, "highest_NQR_line_MHz": 0.15}, "H5": {"Vzz_1e21_V_per_m2": 2.87, "asymmetry": 0.06, "isotope": "2H", "quadrupole_coupling_size_MHz": 0.199, "highest_NQR_line_MHz": 0.152}, "H6": {"Vzz_1e21_V_per_m2": 2.84, "asymmetry": 0.06, "isotope": "2H", "quadrupole_coupling_size_MHz": 0.196, "highest_NQR_line_MHz": 0.15}, "H7": {"Vzz_1e21_V_per_m2": 2.82, "asymmetry": 0.07, "isotope": "2H", "quadrupole_coupling_size_MHz": 0.195, "highest_NQR_line_MHz": 0.15}, "H8": {"Vzz_1e21_V_per_m2": 2.89, "asymmetry": 0.06, "isotope": "2H", "quadrupole_coupling_size_MHz": 0.199, "highest_NQR_line_MHz": 0.153}, "H9": {"Vzz_1e21_V_per_m2": 2.9, "asymmetry": 0.06, "isotope": "2H", "quadrupole_coupling_size_MHz": 0.2, "highest_NQR_line_MHz": 0.153}, "H10": {"Vzz_1e21_V_per_m2": 2.83, "asymmetry": 0.08, "isotope": "2H", "quadrupole_coupling_size_MHz": 0.195, "highest_NQR_line_MHz": 0.15}, "H11": {"Vzz_1e21_V_per_m2": 2.85, "asymmetry": 0.07, "isotope": "2H", "quadrupole_coupling_size_MHz": 0.197, "highest_NQR_line_MHz": 0.151}, "H12": {"Vzz_1e21_V_per_m2": 2.82, "asymmetry": 0.08, "isotope": "2H", "quadrupole_coupling_size_MHz": 0.195, "highest_NQR_line_MHz": 0.15}, "S1": {"Vzz_1e21_V_per_m2": -21.2, "asymmetry": 0.9, "Vzz_axis": "at 90° to its shortest bond (to C)", "isotope": "33S", "quadrupole_coupling_size_MHz": 35.6, "highest_NQR_line_MHz": 20.0}, "S2": {"Vzz_1e21_V_per_m2": -21.4, "asymmetry": 0.9, "Vzz_axis": "at 90° to its shortest bond (to C)", "isotope": "33S", "quadrupole_coupling_size_MHz": 35.9, "highest_NQR_line_MHz": 20.2}, "S3": {"Vzz_1e21_V_per_m2": -21.0, "asymmetry": 0.92, "Vzz_axis": "at 90° to its shortest bond (to C)", "isotope": "33S", "quadrupole_coupling_size_MHz": 35.2, "highest_NQR_line_MHz": 19.9}, "S4": {"Vzz_1e21_V_per_m2": -21.5, "asymmetry": 0.89, "Vzz_axis": "at 90° to its shortest bond (to C)", "isotope": "33S", "quadrupole_coupling_size_MHz": 36.0, "highest_NQR_line_MHz": 20.2}}}, "ground_state": {"method": "r²SCAN+rVV10", "program": "dft", "energy_above_hull_meV_per_atom": 175, "magnetic_order": "none"}, "notes_on_the_results": {"notes": ["By Löwdin's projections, S1's p orbital along the axis of Vzz holds 1.74 electrons, and the two across it 1.14 each on average; S2's p orbital along the axis of Vzz holds 1.73 electrons, and the two across it 1.13 each on average; S4's p orbital along the axis of Vzz holds 1.74 electrons, and the two across it 1.14 each on average. These counts move charge from anions to cations, so they compare only between sites with like neighbours, and to about 0.03 electron. In our tests such counts followed large changes of a gradient, but not always those of about 10%.", "Where the asymmetry is near 1, Vzz's sign and axis say little.", "The remaining notes are on the crystal's structure and ground state.", "In our tests on crystals of molecules, so narrow a gap in r²SCAN+rVV10 was typically 25 to 40% narrower than HSE06's, which may itself be too narrow."]}, "run_times": {"this_property": ["r²SCAN+rVV10 single point with electric field gradients (76 atoms, 60 k-points): 48 s on 16 vCPUs (Intel Xeon).", "r²SCAN+rVV10 single point (76 atoms, 60 k-points): 89 s on 16 vCPUs (Intel Xeon).", "Together these used 37 vCPU-minutes."]}}